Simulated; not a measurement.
{"series": "dissociative adsorption, as the crystal changes (reaction: Zn(C₂H₅)₂(g) → ZnC₂H₅* + C₂H₅*; face: (000-1)-2×2 with metal adatoms; cover of the other sites: none; site: an adatom and the nearest rest atom)", "what_changes": "the crystal", "about": "These values are gathered from the members' own records, and the series may have further members that aren't given here. A pair of members is compared in the methods that have both. The methods disagree on it if two put it in opposite orders, each by more than any stated margin, and it's otherwise too close to tell if one is within that margin. Signs are counted likewise. A percentage is null where the mean size is within the margin. Agreement between methods doesn't show that they're right.", "quantities": [{"quantity": "the reaction energy, in eV", "methods_and_checks": ["Plane-wave PAW DFT on slabs in the DFT code, with no zero-point terms. A learned potential proposed the structures, r²SCAN+rVV10 converged them, and any other method is a single point on those. This sort of step missed our check against measurements. Against 3 measured activation energies of hydrides' and HCl's sticking on Si(001) and Ge(001), with zero-point terms added and the lowest of our mechanisms for each, r²SCAN+rVV10 was off by 0.33 eV on average (98% of their mean size), and too low in each. On the same structures the error was 0.26 eV (77%) in HSE06-D3(BJ), 0.21 eV (62%) in rev-vdW-DF2, 0.19 eV (57%) in RPBE. An apparent activation energy of sticking is only a rough measure of the saddle's energy from the gas. RPBE has no dispersion term, so can put a state that dispersion binds, as it does a large adsorbed molecule, far too high. The methods' agreement is therefore also counted without it."], "members": [{"member": "AlN, at an adatom and the nearest rest atom (bare Al and bare N)", "r²SCAN+rVV10": -3.87, "HSE06-D3(BJ)": -4.18, "rev-vdW-DF2": -3.43, "RPBE": -2.54, "ωB97M-V": -4.02}, {"member": "GaN, at an adatom and the nearest rest atom (bare Ga and bare N)", "r²SCAN+rVV10": -3.8, "HSE06-D3(BJ)": -4.09, "rev-vdW-DF2": -3.35, "RPBE": -2.44}], "agreement": {"margin": 0.03, "all methods but RPBE": {"on_each_member's_sign": {"agree": 2, "disagree": 0}, "on_each_pair's_order": {"agree": 1, "disagree": 0}}, "all methods": {"on_each_member's_sign": {"agree": 2, "disagree": 0}, "on_each_pair's_order": {"agree": 1, "disagree": 0}}, "HSE06-D3(BJ) against r²SCAN+rVV10": {"on_each_member's_sign": {"agree": 2, "disagree": 0}, "on_each_pair's_order": {"agree": 1, "disagree": 0}, "mean_difference": -0.3, "mean_absolute_difference_as_percent_of_the_mean_size": 7.8, "mean_absolute_difference_in_changes_between_members_as_percent_of_their_mean_size": 28.6}, "rev-vdW-DF2 against r²SCAN+rVV10": {"on_each_member's_sign": {"agree": 2, "disagree": 0}, "on_each_pair's_order": {"agree": 1, "disagree": 0}, "mean_difference": 0.445, "mean_absolute_difference_as_percent_of_the_mean_size": 11.6, "mean_absolute_difference_in_changes_between_members_as_percent_of_their_mean_size": 14.3}, "RPBE against r²SCAN+rVV10": {"on_each_member's_sign": {"agree": 2, "disagree": 0}, "on_each_pair's_order": {"agree": 1, "disagree": 0}, "mean_difference": 1.34, "mean_absolute_difference_as_percent_of_the_mean_size": 35.1, "mean_absolute_difference_in_changes_between_members_as_percent_of_their_mean_size": 42.9}}}]}